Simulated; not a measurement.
{"formula": "BaCeO3", "space_group": "R-3c", "property": "refractive index and optical absorption", "method": {"name": "r²SCAN by independent particles, moved to HSE06's gap, without excitons, local fields, phonons or spin–orbit coupling", "program": "dft", "known_error": "In our tests on 54 crystals with direct gaps over 1.2 eV, it missed the refractive index measured below the gap by 3% on average, while Abbe numbers were about a quarter too high, and absorption near the edge was often only half the measured."}, "notes": ["r²SCAN misplaces the f levels of Ce, so the transitions from or to them are unreliable.", "The onsets share the error of HSE06's gap. In our three tests on gaps that end in an empty f level, HSE06 without spin–orbit coupling lay 0 to 1.1 eV above the measured optical gap.", "The remaining notes are on the crystal's structure and ground state.", "The gap in r²SCAN is typically 20 to 30% too narrow, by our tests."], "caution": "Some of these results are doubtful; see the notes after them.", "structure": {"cell": {"a": 6.273, "c": 15.116}, "sites": [["Ba", "6a", 0, 0, 0.25], ["Ce", "6b", 0, 0, 0], ["O", "18e", 0.4289, 0, 0.25]], "relaxed_in": "r²SCAN", "starting_structure": "a calculated one from the Materials Project"}, "values": {"refractive_index_at_long_wavelengths": 2.06, "electronic_permittivity": 4.24, "refractive_index_at_589_nm": 2.12, "refractive_index_at_589_nm_by_polarisation": {"across c": 2.13, "along c": 2.09}, "birefringence_at_long_wavelengths": 0.038, "birefringence_at_589_nm": 0.041, "abbe_number": 25, "onset_of_direct_absorption_at_1_per_μm_eV": 4.47, "onset_above_band_gap_eV": 0.34, "onset_of_direct_absorption_at_10_per_μm_eV": 4.65, "direct_absorption_at_589_nm_per_μm": 0, "efficiency_of_an_ideal_solar_cell_0.5_μm_thick_by_direct_absorption_percent": 0.0}, "ground_state": {"method": "r²SCAN", "program": "dft", "energy_above_hull_meV_per_atom": 0, "magnetic_order": "none"}, "notes_on_the_results": {"notes": ["Every transition is moved up by 1.61 eV, which makes the least direct gap 4.13 eV, as in HSE06. That is also its band gap.", "The transition across r²SCAN's least direct gap, at Γ, is forbidden or nearly so: its Kane energy 2|p|²/m is under 0.01 eV. The first transition at that point whose mean Kane energy is 1 eV or more lies 0.82 eV higher.", "Direct absorption that is under 1 per μm, but can still matter in a thick piece, begins at the least direct gap of 4.13 eV.", "The polarisations' onsets lie close together: their spread, from where one reaches 1 per μm to where all do, is 0.01 eV.", "Up to 11 eV, the mean ε₂, smoothed, has peaks of 5.7 at 5.5 eV and 6.9 at 9.0 eV.", "Spin–orbit coupling, which is left out, narrows the least direct gap by 0.29 eV, and may move the onsets by as much."]}, "run_times": {"this_property": ["HSE06 single point (10 atoms, 4×4×4 k-mesh): 28 s on 16 vCPUs (Intel Xeon).", "r²SCAN single point with independent-particle optics, 2 runs (10 atoms, 98 k-points): 11 s (1 k-point for the optics, 52 empty bands) and 1.9 min (69 empty bands) on 4 vCPUs (AMD EPYC).", "Together these used 16 vCPU-minutes."]}}